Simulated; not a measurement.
{"formula": "Sr2Ca(AsO4)2", "space_group": "R-3m", "property": "band gap under pressure", "method": {"name": "r²SCAN, from cells of slightly less and more volume with the shape and atoms relaxed, at 0 K", "program": "dft", "known_error": "In our tests of r²SCAN on nine mostly stiff crystals without moments, the gap's dE/d ln V was on average 1.0 eV from the measured one and its dE/dP 7 meV per GPa, though a soft crystal's error per GPa can be many times that."}, "notes": ["The remaining notes are on the crystal's structure and ground state.", "The gap in r²SCAN is typically 20 to 30% too narrow, by our tests."], "values": {"gap_slope_with_pressure_meV_per_GPa": 64.7, "gap_slope_with_log_volume_eV": -6.13, "least_direct_gap_slope_with_log_volume_eV": -5.17, "hydrostatic_bulk_modulus_GPa": 94.7}, "structure": {"cell": {"a": 5.554, "c": 19.77}, "sites": [["Sr", "6c", 0, 0, 0.2015], ["Ca", "3a", 0, 0, 0], ["As", "6c", 0, 0, 0.4035], ["O", "6c", 0, 0, 0.3193], ["O", "18h", 0.1669, 0.8331, 0.0982]], "relaxed_in": "r²SCAN", "starting_structure": "a calculated one, made by putting other elements into a structure from the Materials Project or the Crystallography Open Database and relaxing it with the learned potential PET-OMat"}, "ground_state": {"method": "r²SCAN", "program": "dft", "energy_above_hull_meV_per_atom": 18, "band_gap_eV": 5.04, "magnetic_order": "none"}, "notes_on_the_results": {"notes": ["With 2% less and more volume (steps of 0.02 in ln V), and the shape and atoms relaxed, the pressure changes by +1.99 and −1.80 GPa, which is a bulk modulus of 94.7 GPa. Each 1% of volume changes a by 0.40% and c by 0.20%.", "The r²SCAN gap changes by +124 meV when squeezed and by −121 meV when stretched, so dE/d ln V is −6.13 eV and dE/dP is 64.7 meV per GPa.", "The least direct gap changes by +104 meV when squeezed and by −103 meV when stretched, so its dE/d ln V is −5.17 eV and its dE/dP is 54.6 meV per GPa."]}, "run_times": {"this_property": ["r²SCAN relaxation in a fixed cell, 5 runs (13 atoms, 245 k-points): from 6 s (2 steps) to 22 s (6 steps) on 16 vCPUs (AMD EPYC), summing to 66 s.", "r²SCAN single point with band energies, 3 runs (13 atoms, 4×4×4 k-mesh, bands at 21 k-points): 9 to 11 s each on 4 vCPUs (AMD EPYC), summing to 30 s.", "Together these used 20 vCPU-minutes."]}}